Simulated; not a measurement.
{"formula": "GeSeCl2", "space_group": "Pnna", "property": "refractive index and optical absorption", "method": {"name": "r²SCAN+rVV10 by independent particles, moved to HSE06's gap, without excitons, local fields, phonons or spin–orbit coupling", "program": "dft", "known_error": "In our tests on 54 crystals with direct gaps over 1.2 eV, it missed the refractive index measured below the gap by 3% on average, while Abbe numbers were about a quarter too high, and absorption near the edge was often only half the measured."}, "notes": ["Local fields would lower the index and the absorption most for light polarised perpendicular to its chains.", "The onsets share the error of HSE06's gap. In our tests on 150 semiconductors to which it gave 1 to 4 eV, HSE06 missed the measured gap by 0.3 eV on average, and was up to about 1 eV too narrow in ionic ones.", "Coordinates of k are in the reciprocal axes of the conventional cell.", "The remaining notes are on the crystal's structure and ground state.", "The gap of a halide in r²SCAN+rVV10 is typically 25 to 35% too narrow, by our tests."], "structure": {"cell": {"a": 5.68, "b": 5.368, "c": 15.02}, "sites": [["Ge", "4c", 0.25, 0, 0.1702], ["Se", "4d", -0.0158, 0.25, 0.25], ["Cl", "8e", 0.0241, 0.7192, 0.4127]], "relaxed_in": "r²SCAN+rVV10", "starting_structure": "a calculated one from the Alexandria database"}, "values": {"refractive_index_at_long_wavelengths": 1.99, "electronic_permittivity": 3.96, "refractive_index_at_589_nm": 2.06, "refractive_index_at_589_nm_by_polarisation": {"along a": 2.11, "along b": 2.09, "along c": 1.98}, "birefringence_at_long_wavelengths": 0.109, "birefringence_at_589_nm": 0.134, "abbe_number": 18, "onset_of_direct_absorption_at_1_per_μm_eV": 3.51, "onset_above_band_gap_eV": 0.05, "onset_of_direct_absorption_at_10_per_μm_eV": 3.67, "direct_absorption_at_589_nm_per_μm": 0, "efficiency_of_an_ideal_solar_cell_0.5_μm_thick_by_direct_absorption_percent": 1.2}, "ground_state": {"method": "r²SCAN+rVV10", "program": "dft", "energy_above_hull_meV_per_atom": 14, "magnetic_order": "none"}, "notes_on_the_results": {"notes": ["Every transition is moved up by 0.75 eV, which makes the least direct gap 3.47 eV, as in HSE06. That is also its band gap.", "The transition across r²SCAN+rVV10's least direct gap, at a point near k = (0.5, 0.48, 0.5), is weak: its Kane energy 2|p|²/m is 0.10 eV, as a mean over polarisations (0.30 along a, 0.00 along b and 0.00 along c). Several states lie at each end, and the Kane energy is summed over those at one end. The first transition at that point whose mean Kane energy is 1 eV or more lies 1.22 eV higher.", "Some polarisation reaches 1 per μm at 3.50 eV, and at 3.78 eV all of them do, a spread of 0.27 eV. By axis, it is first reached at 3.50 eV along a, 3.51 eV along b and 3.78 eV along c.", "Up to 10 eV, the mean ε₂, smoothed by 0.1 eV, has peaks of 1.7 at 3.8 eV, 3.4 at 5.6 eV, 3.6 at 6.2 eV and 6.5 at 7.6 eV."]}, "run_times": {"this_property": ["HSE06 single point with band energies (16 atoms, 18 k-points, bands at 8 k-points): 18 s on 16 vCPUs (AMD EPYC).", "r²SCAN+rVV10 single point with independent-particle optics (16 atoms, 40 k-points, 20-point k-mesh for the optics, 169 bands, k·p interpolation between the k-points): 2.3 min on 4 vCPUs (Intel Xeon).", "r²SCAN+rVV10 single point with independent-particle optics (16 atoms, 40 k-points, 1 k-point for the optics, 35 empty bands): 52 s on 4 vCPUs (Intel Xeon).", "Together these used 18 vCPU-minutes."]}}